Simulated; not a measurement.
{"formula": "NaNi(NO3)2", "space_group": "R-3", "property": "magnetic ground state among collinear orders", "method": {"name": "r²SCAN+U (U = 2.4 eV on Ni)", "program": "dft", "known_error": "On oxides and halides with a U in our tests, it told rightly whether a magnet has a net moment or is an antiferromagnet in 158 of 184, missed measured ordered moments by 0.3 μB on average, and gave an order to 10 of 11 that really have none. Its competing phases and elements may have used any of our builds. Put on one zero, their energies agreed within 0.13 meV per atom in nine of ten, but about one magnetic run in fifty ended in another state."}, "notes": ["The moments are spins alone, and a site's is that within a sphere whose radius is about 0.4 of its atom's shortest bond."], "caution": "Some of these results are doubtful; see the notes after them.", "structure": {"cell": {"a": 4.728, "c": 16.311}, "sites": [["Na", "3a", 0, 0, 0], ["Ni", "3b", 0, 0, 0.5], ["N", "6c", 0, 0, 0.2378], ["O", "18f", 0.0314, 0.2843, 0.2427]], "relaxed_in": "r²SCAN+U (U = 2.4 eV on Ni)", "starting_structure": "a calculated one from the Alexandria database"}, "values": {"magnetic_order": "ferromagnetic", "kind_of_order_is_decided_in_this_method": true, "net_moment_μB_per_formula_unit": 1.0, "magnetisation_T": 0.11, "site_moments_μB": {"Ni": 1.6, "N": -0.14}, "spin_polarisation_at_fermi_level_percent": -100, "whole_band_gap_of_the_insulating_spin_eV": 3.29, "list_of_orders": [{"order": "parallel spins", "energy_meV_per_magnetic_atom": 0}, {"order": "spins opposed in none of the Ni–Ni pairs at 4.73 Å and half at 6.08 Å", "energy_meV_per_magnetic_atom": 17.9}, {"order": "spins opposed in none of the Ni–Ni pairs at 4.73 Å and all at 6.08 Å", "energy_meV_per_magnetic_atom": 35}, {"order": "spins opposed in 2/3 of the Ni–Ni pairs at 4.73 Å and 1/3 at 6.08 Å", "energy_meV_per_magnetic_atom": 63}]}, "ground_state": {"method": "r²SCAN+U", "program": "dft", "energy_above_hull_meV_per_atom": 163}, "notes_on_the_results": {"notes": ["By their coarse meshes of k-points, the list's energies can be several meV off.", "The polarisation is averaged over about 0.1 eV, and is negative since it favours the minority spin.", "This is the lowest state found from eight collinear starts. The list's distances and energies, per Ni, are from rougher runs with fewer k-points, on the structure relaxed from parallel spins. An order that turns over less often, as with two layers up and two down, or unevenly, as with one spin in four, lies closer to parallel spins, at +17.9 meV per Ni in the rougher runs, but isn't counted as the best other state. The list leaves out further states, from +76 up.", "The electrons with a U may settle in several states, and this is the lowest that a search found in this cell.", "It is a half-metal, with its gap in the majority spin.", "The crystal comes out as a metal with its U, which suits insulators: a U favours moments, and an order of charges or orbitals that would open a gap can be missed."]}}